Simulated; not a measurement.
{"title": "Diffusion of Mn through NbB₂, as an interstitial", "series": ["Guests in NbB₂, between the sites", "Mn in conducting borides, oxides and phosphides, between the sites"], "method": "Plane-wave PAW DFT in our DFT code, in a neutral periodic cell of the ideal crystal, of fixed size, at 0 K, with no zero-point energy or spin–orbit coupling. The learned potential PET-OMat-S 1.0 proposed starting structures, and gives none of the values. r²SCAN relaxed them with quicker settings: a 2×2×2 k-mesh, a smearing of 0.2 eV, coarser grids, larger cores for a host's late metals, and plane waves that fade out around 390 eV. r²SCAN's energies are single points at those structures, on a 6×6×5 mesh (interpolated from a coarser one) with that cutoff at 510 eV and a search for lower electronic and magnetic states, and are extrapolated from a smearing of 0.1 eV to none. PBEsol, RPBE and optB86b-vdW gave single points on the coarse mesh, with spin only where r²SCAN has moments and with those structures stretched to each one's own lattice, and take r²SCAN's correction for the mesh.", "search": "The potential found 13 forms and tried 69 paths between them. r²SCAN then made 18 relaxations, screened the saddles that could matter by single points, and made 10 climbing-image elastic bands, from bent starts. No saddle's vibrations were calculated. The search lets the guest push out a host atom that stays near, but adds no other defect to the ideal crystal. This is diffusion through the perfect lattice, while in a real film grain boundaries are often much faster.", "definitions": "The migration barrier is the highest saddle of the lowest path found on which the guest can travel without end, over the defect's lowest form. The highest saddle over the guest's own element is the solution energy plus the barrier. The guest comes from face-centred cubic Mn (not the measured α phase), begun antiferromagnetic, whose atoms' moments, in μB, are 3.7 in r²SCAN, 0.8 in PBEsol, 2.1 in RPBE and 1.3 in optB86b-vdW. A relaxation volume is by how much the defect would swell the crystal at a fixed shape (which the bulk modulus also assumes), and directions are on the conventional cell's three axes.", "known_errors": "Interstitials' barriers in compounds haven't been checked against measurements. In tests, a final mesh 1.6 times as dense moved 9 barriers by 0.01 eV on average (0.4% of their size, and 0.03 eV at most), and 21 vacancies' formation energies by 0.03 eV on average (1.4% of their size, and 0.13 eV at most). Cells of twice the size moved 14 barriers by 0.09 eV on average (3.0% of their size, and 0.39 eV at most), and 12 vacancies' formation energies by 0.07 eV on average (2.3% of their size, and 0.29 eV at most). VASP in our DFT code's place moved 7 barriers by 0.01 eV on average (0.3% of their size, and 0.02 eV at most), and 4 vacancies' formation energies by 0.01 eV on average (0.3% of their size, and 0.02 eV at most). The search can miss a lower path or form. Of 53 routes that a test searched again, twice as hard and with other potentials, 4 ended with a saddle or a resting form over 0.1 eV lower, and 2 with one that much higher, by up to 23% of the barrier. ", "host": {"name": "NbB₂", "structure": "AlB₂ type", "space_group": "P6/mmm (191)", "r²SCAN lattice constants, Å": [3.102, 3.102, 3.324], "r²SCAN bulk modulus, GPa": 297, "supercell": "192 sites, at least 12.41 Å from their images", "formation energy, eV per atom": {"r²SCAN": -0.75, "PBEsol": -0.79, "RPBE": -0.71, "optB86b-vdW": -0.74}, "r²SCAN mean Bader charges, e": {"Nb": 1.42, "B": -0.71}}, "values": {"migration barrier, eV": {"r²SCAN": 1.72, "PBEsol": 1.56, "RPBE": 1.72, "optB86b-vdW": 1.59}, "solution energy, eV": {"r²SCAN": 6.04, "PBEsol": 5.77, "RPBE": 5.56, "optB86b-vdW": 5.55}, "highest saddle over the guest's own element, eV": {"r²SCAN": 7.76, "PBEsol": 7.33, "RPBE": 7.28, "optB86b-vdW": 7.14}, "directions": "That barrier is for travel along [1 0 0] or any equivalent.", "migration barrier within the (0 0 1) plane or any equivalent, eV": {"r²SCAN": 1.75, "PBEsol": 1.6, "RPBE": 1.74, "optB86b-vdW": 1.62}, "migration barrier in all three dimensions, eV": {"r²SCAN": 2.64, "PBEsol": 2.43, "RPBE": 2.54, "optB86b-vdW": 2.5}, "with the guest never resting on a host atom's site": {"lowest such form over the lowest of all, eV": {"r²SCAN": 1.55, "PBEsol": 1.6, "RPBE": 1.57, "optB86b-vdW": 1.56}, "migration barrier from that form, eV": {"r²SCAN": 0.21, "PBEsol": 0.0, "RPBE": 0.17, "optB86b-vdW": 0.07}}, "agreement": "r²SCAN, PBEsol, RPBE and optB86b-vdW put the migration barrier from 1.56 to 1.72 eV, a spread of 9% of r²SCAN's value."}, "rates": {"about": "Each is log₁₀ of a rate in s⁻¹, as ν exp(−E/kT) with that functional's energy. ν is 2.5 THz, the frequency in a sine-shaped well of the limiting hop's r²SCAN height, length and mass. That leaves out the entropy and the number of equivalent hops, which can add two or more decades, and an error of 0.1 eV is 0.75 decades at 400 °C.", "one interstitial's passages over the highest saddle": {"100 °C": {"r²SCAN": -10.8, "PBEsol": -8.7, "RPBE": -10.8, "optB86b-vdW": -9.1}, "400 °C": {"r²SCAN": -0.5, "PBEsol": 0.7, "RPBE": -0.5, "optB86b-vdW": 0.5}, "800 °C": {"r²SCAN": 4.3, "PBEsol": 5.1, "RPBE": 4.3, "optB86b-vdW": 4.9}}}, "the lowest form, in r²SCAN": {"form": "The guest is on a site of B, 0.1 Å from its centre. Empty or shared site: B (1.7 Å from the guest). An atom of B (1.9 Å from the guest) lies off the sites, 1.54 Å from an atom of B. An atom of B (1.9 Å from the guest) lies off the sites, 1.54 Å from an atom of B.", "guest's nearest atoms' distances, Å": {"B": [1.92, 1.92, 1.94, 1.94]}, "guest's moment, μB": 0.0, "relaxation volume, Å³": 17.7, "atoms around the guest (x y z from it, Å)": "B -1.62 -1.04 0.00; B 1.62 -1.03 0.00; B 0.00 1.78 -0.77; B 0.00 1.78 0.77; Nb 0.00 -1.91 -1.73; Nb 0.00 -1.91 1.73; Nb -1.63 0.77 -1.84; Nb -1.63 0.77 1.85; Nb 1.63 0.78 -1.84; Nb 1.63 0.77 1.85; B -1.44 2.56 0.00; B 1.44 2.56 0.00; B -3.11 -0.10 0.00; B 3.12 -0.10 0.00; B -1.57 -2.80 0.00; B 1.57 -2.80 0.00; B 0.00 -0.11 -3.37; B 0.00 -0.11 3.37; B -3.05 1.68 0.00; B 3.05 1.68 0.00"}, "the highest saddle, in r²SCAN": {"on a hop in which": "the guest moves 1.56 Å", "guest's nearest atoms' distances, Å": {"Nb": [1.93, 2.23], "B": [2.0, 2.0, 2.03, 2.03]}, "guest's Bader charge, e": -0.03, "guest's Bader volume, Å³": 9.0, "guest's moment, μB": 0.0, "relaxation volume, Å³": 17.1, "atoms around the guest (x y z from it, Å)": "Nb -0.86 -1.73 0.00; B -0.53 0.76 1.77; B -0.53 0.76 -1.77; B 1.05 -0.16 1.74; B 1.05 -0.16 -1.74; Nb 1.20 1.88 0.00; Nb -2.08 1.63 0.00; B -2.06 -0.22 1.66; B -2.06 -0.22 -1.67; Nb 2.55 -1.07 0.00; B 0.99 -2.00 1.69; B 0.99 -2.00 -1.69; B -0.52 2.54 1.71; B -0.52 2.54 -1.71; B 2.59 0.73 1.70; B 2.59 0.73 -1.70; B -2.13 -2.03 1.79; B -2.13 -2.03 -1.79"}, "path": {"about": "Energies here are r²SCAN's with the quicker settings, over form A, which is the lowest with the final ones. These hops can be repeated without end, and each round advances the guest by 1.55 Å along [1 0 0] on average.", "forms": {"A": {"energy, eV": 0.0, "form": "The guest is on a site of B, 0.1 Å from its centre. Empty or shared site: B (1.7 Å from the guest). An atom of B (1.9 Å from the guest) lies off the sites, 1.54 Å from an atom of B. An atom of B (1.9 Å from the guest) lies off the sites, 1.54 Å from an atom of B."}, "B": {"energy, eV": 1.53, "form": "The guest lies off the sites, 1.41 Å from the nearest."}}, "hops": [{"from": "B", "to": "B", "in which": "the guest moves 1.56 Å", "top, eV": 1.73}]}, "notes_on_the_results": {"doubts": ["In r²SCAN this ideal crystal would gain by forming vacancies at any chemical potentials, so a real one probably differs from it, and nothing is given for an equilibrium."]}, "run_times": ["r²SCAN relaxation of the perfect supercell, in our DFT code (192 atoms): 84 s on 16 vCPUs (AMD EPYC).", "r²SCAN single points at the full cutoff, on the fine mesh with a search for lower electronic states, and on the coarse mesh, in our DFT code (192 atoms): 1,303 s on 32 vCPUs (Intel Xeon).", "single points in PBEsol, RPBE, optB86b-vdW, in our DFT code (192 atoms): 372 s on 8 vCPUs (Intel Xeon).", "relaxations of a reference crystal or molecule in each functional, in our DFT code, 8 runs (1 to 36 atoms): 7 to 52 s each on 8 vCPUs (AMD EPYC).", "a search for forms and paths with the learned potential PET-OMat-S 1.0, which only proposes structures (193 atoms): 2,532 s on 8 vCPUs (AMD EPYC).", "a stretch of the search for the lowest path, which is many r²SCAN relaxations and elastic bands, in our DFT code (193 atoms): 376 s on one H100.", "r²SCAN single points at the full cutoff, on the fine mesh with a search for lower electronic states, and on the coarse mesh, in our DFT code, 6 runs (193 atoms): 40 to 54 s each on one H100.", "single points in PBEsol, RPBE, optB86b-vdW, in our DFT code (193 atoms): 75 s on one H100."]}